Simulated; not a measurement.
{"series": "Knocking F, kicked with any ligands of its own, off a rearranged form of amorphous InGaZnO₄ with OH, along the normal, after a modification (added HF)", "what_changes": "the coverage, and with it the site", "about": "These values are gathered from the members' own records, and the series may have further members that aren't given here. A pair of members is compared in the methods that have both. The methods disagree on it if two put it in opposite orders, each by more than any stated margin, and it's otherwise too close to tell if one is within that margin. Signs are counted likewise. A percentage is null where the mean size is within the margin. Agreement between methods doesn't show that they're right.", "quantities": [{"quantity": "the least kick that takes it off, in eV", "methods_and_checks": ["Molecular dynamics in r²SCAN in VASP, on few k-points, with each threshold found to within 3%. Where surfaces are compared, each has one site, chosen for its few bonds to the host, and beside a foreign atom if any is. It needn't be the easiest site. A group's atoms all get the same velocity, and the threshold for a recoil of just one of them could be quite different. A sample was searched again in other functionals. Three thresholds in r²SCAN were checked against electron-beam damage. A threshold's largest part is the energy to free an atom, which was checked by 24 elements' cohesive energies, without zero-point or spin–orbit terms. In r²SCAN those are a mean of 0.36 eV (6%) off, and the differences between elements 0.51 eV (25%), of which 94% have the right sign. The three thresholds meet the marks that were set beforehand, and those differences miss theirs, of 20%. Neither check has a surface of this sort, so it's unchecked."], "members": [{"member": "1 in the cell, or 0.9 per nm²: F from atom 98, with 1 bond to Ga", "note": "Its own record lists doubts.", "r²SCAN": 5.7}, {"member": "6 in the cell, or 5.2 per nm²: F from atom 102, with 1 bond to Zn", "note": "Its own record lists doubts.", "r²SCAN": 6.25}]}, {"quantity": "the frozen removal energy, in eV", "methods_and_checks": ["In VASP, on few k-points. The energy to take the kicked atoms far away with every atom frozen, theirs and the slab's, as single points on the r²SCAN structure. The slab and the free atoms are each neutral, and each the lowest that a few starting spins led to. The other methods start from r²SCAN's electronic states, and only rVV10 has long-range dispersion. Nothing relaxes, so it's more than a desorption energy. It can't be measured."], "members": [{"member": "1 in the cell, or 0.9 per nm²: F from atom 98, with 1 bond to Ga", "note": "Its own record lists doubts.", "r²SCAN": 5.79, "r²SCAN+rVV10": 5.83, "PBEsol": 5.82, "RPBE": 5.29, "HSE06": 5.72}, {"member": "6 in the cell, or 5.2 per nm²: F from atom 102, with 1 bond to Zn", "note": "Its own record lists doubts.", "r²SCAN": 6.06, "r²SCAN+rVV10": 6.1, "PBEsol": 6.06, "RPBE": 5.46, "HSE06": 5.97}], "agreement": {"margin": 0.1, "all methods": {"on_each_member's_sign": {"agree": 2, "disagree": 0}, "on_each_pair's_order": {"agree": 1, "disagree": 0}}, "r²SCAN+rVV10 against r²SCAN": {"on_each_member's_sign": {"agree": 2, "disagree": 0}, "on_each_pair's_order": {"agree": 1, "disagree": 0}, "mean_difference": 0.04, "mean_absolute_difference_as_percent_of_the_mean_size": 0.7, "mean_absolute_difference_in_changes_between_members_as_percent_of_their_mean_size": 0.0}, "PBEsol against r²SCAN": {"on_each_member's_sign": {"agree": 2, "disagree": 0}, "on_each_pair's_order": {"agree": 1, "disagree": 0}, "mean_difference": 0.015, "mean_absolute_difference_as_percent_of_the_mean_size": 0.3, "mean_absolute_difference_in_changes_between_members_as_percent_of_their_mean_size": 11.1}, "RPBE against r²SCAN": {"on_each_member's_sign": {"agree": 2, "disagree": 0}, "on_each_pair's_order": {"agree": 1, "disagree": 0}, "mean_difference": -0.55, "mean_absolute_difference_as_percent_of_the_mean_size": 9.3, "mean_absolute_difference_in_changes_between_members_as_percent_of_their_mean_size": 37.0}, "HSE06 against r²SCAN": {"on_each_member's_sign": {"agree": 2, "disagree": 0}, "on_each_pair's_order": {"agree": 1, "disagree": 0}, "mean_difference": -0.08, "mean_absolute_difference_as_percent_of_the_mean_size": 1.4, "mean_absolute_difference_in_changes_between_members_as_percent_of_their_mean_size": 7.4}}}]}